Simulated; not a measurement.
{"formula": "Ba2TbNbO6", "space_group": "I4/m", "property": "Raman spectrum", "method": {"name": "harmonic modes at Γ, from force constants, Born charges and Raman tensors by perturbation theory in r²SCAN, with Placzek's formula for a powder's areas at 532 nm and 300 K, off resonance", "program": "Our DFT code, with our own scripts for the modes, their symmetries and their areas", "known_error": "In our tests on 40 insulators, half of 110 measured Raman lines were met within 1.4%, and nine in ten within 7%; the line of largest area was the one that is measured strongest in 8 of 10 crystals (whose spectra we took from memory), and no efficiency was set against a measured one."}, "notes": ["Strongest means of largest area. Widths aren't calculated, and a narrow line may stand taller.", "Only a few kinds of bond are examined in naming a mode's motion, so it may also stretch others.", "Our tests of these vibrations against measurement had no crystal with a partly filled 4f shell in the core.", "The remaining notes are on the crystal's structure and ground state.", "Tb is calculated as trivalent, with its 4f electrons held in the core, so their moment and levels are left out. Its PAW file is pslibrary's, regenerated with an added f projector that was set by agreement with VASP.", "Tb's filled 4f level can really lie above the anions' bands, and narrow the gap greatly.", "The gap in r²SCAN is usually too narrow, unless a real 4f level lies inside it."], "caution": "Some of these results are doubtful; see the notes after them.", "values": {"lines_allowed_by_symmetry": 9, "strongest_line_cm-1": 797, "strongest_line_percent_of_area": 25, "strongest_line_efficiency_1e-9_per_cm_per_sr": 78, "total_efficiency_1e-9_per_cm_per_sr": 310, "lines": [{"frequency_cm-1": 25, "symmetry": "Eg", "area_percent_of_strongest": null, "kinetic_energy_and_motion": "O 96%; turns NbO₆ groups"}, {"frequency_cm-1": 101, "symmetry": "Eg", "area_percent_of_strongest": 90, "kinetic_energy_and_motion": "Ba 96%"}, {"frequency_cm-1": 105, "symmetry": "Bg", "area_percent_of_strongest": 54, "kinetic_energy_and_motion": "Ba 99%"}, {"frequency_cm-1": 135, "symmetry": "Ag", "area_percent_of_strongest": 42, "kinetic_energy_and_motion": "O 100%; turns NbO₆ groups"}, {"frequency_cm-1": 374, "symmetry": "Eg", "area_percent_of_strongest": 56, "kinetic_energy_and_motion": "O 99%; bends NbO₆ groups"}, {"frequency_cm-1": 380, "symmetry": "Bg", "area_percent_of_strongest": 37, "kinetic_energy_and_motion": "O 99%; bends NbO₆ groups"}, {"frequency_cm-1": 543, "symmetry": "Ag", "area_percent_of_strongest": "<1", "kinetic_energy_and_motion": "O 100%; stretches Nb–O antisymmetrically"}, {"frequency_cm-1": 545, "symmetry": "Bg", "area_percent_of_strongest": 16, "kinetic_energy_and_motion": "O 100%; stretches Nb–O antisymmetrically"}, {"frequency_cm-1": 797, "symmetry": "Ag", "area_percent_of_strongest": 100, "kinetic_energy_and_motion": "O 100%; stretches Nb–O symmetrically"}], "optical_modes_by_where_symmetry_allows_them": {"Raman": "3Ag + 3Bg + 3Eg", "infrared": "4Au + 5Eu", "neither Raman nor infrared": "Bu"}, "mean_electronic_permittivity": 4.47}, "structure": {"cell": {"a": 5.975, "c": 8.518}, "sites": [["Ba", "4d", 0, 0.5, 0.25], ["Tb", "2a", 0, 0, 0], ["Nb", "2b", 0, 0, 0.5], ["O", "4e", 0, 0, 0.2651], ["O", "8h", 0.2343, 0.2967, 0]], "relaxed_in": "r²SCAN", "starting_structure": "a measured one from the Crystallography Open Database"}, "ground_state": {"method": "r²SCAN", "program": "our DFT code", "energy_above_hull_meV_per_atom": 0, "magnetic_order_without_4f_moments": "none"}, "notes_on_the_results": {"notes": ["Its lines under 50 cm⁻¹ aren't counted among the strongest, in the shares or in the efficiencies. They lie close to the laser's own line, and their areas go nearly as the inverse square of an unsure frequency. As calculated, and in percent of the strongest line above 50 cm⁻¹, the area is 458 at 25 cm⁻¹.", "The line at 101 cm⁻¹ is 90% as strong as the strongest, so a small error could make them change places.", "In the vibration at 797 cm⁻¹, with the largest move of an atom taken as 0.1 Å, the first-order changes of length include +0.10 Å for Nb–O (2.00 Å long) and −0.10 Å for Tb–O (2.26 Å long).", "For the three strongest lines above 50 cm⁻¹, the sites with at least 15% of the kinetic energy are: O2 (66%) and O1 (34%) in the Ag line at 797 cm⁻¹; Ba (96%) in the Eg line at 101 cm⁻¹; O2 (51%) and O1 (48%) in the Eg line at 374 cm⁻¹. An element's sites are numbered in the structure's order.", "A separate calculation of its harmonic spectrum, by frozen waves, found no imaginary mode at its own wavevectors."]}, "run_times": {"this_property": ["Our DFT code, r²SCAN DFPT Γ-point phonons, permittivity and Born charges with their ground state (10 atoms, 4×4×4 k-mesh, 4×4×4 k-mesh for the field's response in a reduced basis, 288-point k-mesh for the sum of the electric susceptibility): 2.3 min on 16 vCPUs (AMD EPYC).", "Our DFT code, r²SCAN DFPT Raman tensors and χ⁽²⁾ with their ground state (10 atoms, 3×3×3 k-mesh, 6×6×6 k-mesh for the field's response in a reduced basis): 5.5 min on 16 vCPUs (Intel Xeon).", "Together these used 2.1 vCPU-hours."]}}